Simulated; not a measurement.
{"formula": "K2UBr6", "space_group": "P-31m", "property": "band gap", "method": {"name": "HSE06, without phonons or spin–orbit coupling", "program": "dft", "known_error": "We have no test on such magnets, and in our tests on four magnetic dioxides of actinides HSE06 missed the measured gap by 0.3 eV on average."}, "notes": ["The least direct gap is taken within one spin.", "HSE06's band edges were sought on its k-mesh, at points where the ground state's bands lie at or near their edges, and where its own levels pointed to a narrower gap. So a place that symmetry doesn't fix is usually taken from those bands, and is only rough.", "Spin–orbit coupling, which is left out, splits a partly filled f shell, and may change this gap markedly.", "Coordinates of k are in the reciprocal axes of the conventional cell.", "The remaining notes are on the crystal's structure and ground state.", "A partly filled 5f shell has several states in r²SCAN, and a calculation can end in one that is up to 0.1 eV per atom above the lowest, with another gap and another ranking of the magnetic orders.", "The ground state's moments on uranium are the spins alone, without the orbital moments that spin–orbit coupling brings. The real moments on uranium, and their order, may be quite different, or they may vanish.", "r²SCAN puts the filled 5f levels of uranium too high and the empty ones too low, so the real gap may be much wider than r²SCAN's, as it was by 1.5 to 2 eV in our tests of three dioxides.", "r²SCAN+rVV10 can choose the wrong magnetic order, or give one to a crystal that really has none."], "caution": "The crystal's structure or ground state is in some doubt; see the notes after the results.", "values": {"band_gap_eV": 3.1, "gap_type": "indirect", "valence_top_at": "near k = (0.33, 0.33, 0.49)", "conduction_bottom_at": "M", "least_direct_gap_eV": 3.16, "least_direct_gap_at": "L", "band_gap_with_spin_orbit_eV": null}, "structure": {"cell": {"a": 7.924, "c": 6.39}, "sites": [["K", "2c", "1/3", "2/3", 0], ["U", "1a", 0, 0, 0], ["Br", "6k", 0.2883, 0, 0.2508]], "relaxed_in": "r²SCAN+rVV10", "starting_structure": "a calculated one, made by putting other elements into a structure from the Materials Project or the Crystallography Open Database and relaxing it with the learned potential PET-OMat"}, "ground_state": {"method": "r²SCAN+rVV10", "program": "dft", "energy_above_hull_meV_per_atom": 49, "band_gap_eV": 1.04, "band_gap_with_spin_orbit_eV": 0.74, "magnetic_order": "ferromagnetic", "kind_of_order_is_decided_in_this_method": false}, "notes_on_the_results": {"notes": ["Both edges belong to the majority spin.", "HSE06 with spin–orbit coupling isn't set up here for magnets. The change that the coupling makes in r²SCAN+rVV10 would leave a gap of 2.80 eV, but what it does to this partly filled shell there needn't hold in HSE06.", "The remaining notes are on the crystal's structure and ground state.", "The crystal lies 49 meV per atom above another structure of this formula, one from Alexandria in space group P2_1/c.", "The magnetic order is undecided, since the lowest states are too close to rank with confidence.", "The gap depends on the order: in r²SCAN+rVV10 and on the same k-points, another state, with opposed spins and no net moment, has a gap that is 0.06 eV wider.", "A run with spin–orbit coupling can settle in several states, so it was started both afresh and from the saved density of a run without the coupling. The start from the density gives the values with the coupling, since it ended 193 meV per uranium atom below the fresh start, which had a gap of 0.20 eV. These starts can't rule out a still lower state. Each run that read the density was on the DFT code, and its time includes a repeat of the run that saved it."]}, "run_times": {"this_property": ["HSE06 single point with band energies, 2 runs (9 atoms, 24 k-points, bands at 1 k-point, spin-polarised): 87 s to 1.7 min each on 16 vCPUs (AMD EPYC).", "PBEsol+U single point, 2 runs (9 atoms, 12 k-points, spin-polarised): 8 to 9 s each on 4 vCPUs (AMD EPYC).", "PBEsol+U search for the lowest filling of the orbitals (9 atoms, 12 k-points, spin-polarised, light settings): 19 s on 4 vCPUs (AMD EPYC).", "Together these used 53 vCPU-minutes."]}}